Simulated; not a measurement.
{"formula": "Ti6Fe5Ge", "space_group": "Immm", "property": "plasma frequency and Fermi velocity", "method": {"name": "r²SCAN", "program": "The DFT code and BoltzTraP2 26.3.1", "known_error": "In our tests on 28 metals, its plasma frequencies missed the measured ones by 13% in the median and were mostly too high, most of all in the magnets Fe and FeSn, at 1.7 and 2.6 times the measured."}, "notes": ["BoltzTraP2 interpolated the bands from 1331 irreducible k-points. The sums over the Fermi surface are at 300 K, without spin–orbit coupling. The plasma frequency is Drude's, unscreened. All electrons are taken to have one mean free path λ, which isn't calculated. Correlations that make electrons heavier are left out.", "These are the figures of the magnetic order that is given, and can change much with that order.", "The remaining notes are on the crystal's structure and ground state.", "r²SCAN puts the magnetic metals Cr, Fe and Co too low in energy beside many of their compounds, so one that has been made can seem unstable, most of all where that element is among its competing phases.", "r²SCAN can give a metal moments that are too large, or that the real one lacks, and can choose the wrong order."], "values": {"plasma_frequency_eV": 3.5, "rms_fermi_velocity_1e5_m_per_s": 3.87, "resistivity_times_mean_free_path_1e-16_ohm_m2": 16.9, "lowest_plasma_frequency_eV": 3.22, "highest_plasma_frequency_eV": 3.81, "resistivity_times_mean_free_path_along_best_axis_1e-16_ohm_m2": 14.5, "resistivity_times_mean_free_path_along_worst_axis_1e-16_ohm_m2": 19.2, "spin_polarisation_of_current_percent": 64}, "structure": {"cell": {"a": 4.278, "b": 6.091, "c": 12.826}, "sites": [["Ti", "4g", 0, 0.2377, 0], ["Ti", "8l", 0, 0.2545, 0.3294], ["Fe", "2b", 0, 0.5, 0.5], ["Fe", "4i", 0, 0, 0.1676], ["Fe", "4j", 0.5, 0, 0.3383], ["Ge", "2c", 0.5, 0.5, 0]], "relaxed_in": "r²SCAN", "starting_structure": "a calculated one from the Alexandria database"}, "ground_state": {"method": "r²SCAN", "program": "dft", "energy_above_hull_meV_per_atom": 48, "magnetic_order": "ferrimagnetic"}, "notes_on_the_results": {"notes": ["The plasma frequency is 3.81 eV along a, 3.44 along b and 3.22 along c, with a root mean square of 3.50.", "The resistivity times λ is 14.5 × 10⁻¹⁶ Ω m² along a, 17.6 along b and 19.2 along c, with a harmonic mean of 16.9.", "The mean plasma frequency is 3.17 eV for the majority spin and 1.49 eV for the minority spin, which add in squares. In these sums the two spins have 0.26 and 0.18 states per eV and atom, with root-mean-square velocities of 4.57 and 2.57 × 10⁵ m/s. With one relaxation time, the current's spin polarisation is 64%, in favour of the majority spin."]}, "run_times": {"this_property": ["r²SCAN single point with band energies, 10 runs (12 atoms, 540 k-points, spin-polarised): from 26 s (bands at 444 k-points) to 88 s (bands at 320 k-points) on 16 vCPUs, summing to 6.9 min.", "BoltzTraP2, band interpolation and Boltzmann transport, 4 runs (12 atoms): from 7 s (15 bands, 192 irreducible k-points) to 22 s (16 bands, 1,331 irreducible k-points) on 4 vCPUs (Intel Xeon), summing to 48 s.", "Together these used 1.9 vCPU-hours."]}}